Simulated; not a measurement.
{"formula": "CdUO4", "space_group": "R-3m", "property": "orbital make-up of the electronic states", "method": {"name": "r²SCAN, with Löwdin's projections of the states", "program": "our DFT code", "known_error": "In our tests on 61 crystals, our DFT code and VASP agreed within 0.05 eV on a centre and 1 point on a share nine times in ten, but another choice of orbitals often changes a share by 10 to 60% of itself, and typically moves a centre by 0.1 eV, or by 0.3 for an early metal's d and 0.7 for a metal's p."}, "notes": ["Our DFT code projects the states on free atoms' orbitals, made orthogonal by Löwdin's method, and our own script averages over energy, so counts and shares are approximate.", "A shell's centre is the mean energy of the middle 80% of its filled states, over all its element's atoms, and its marks are the means around their 10% and 90% points. Its count includes its share of the bonds, so a formally empty shell has one too.", "What a shell has below the lowest energy that is counted, as in the 2s bands of N, O and F, is left out, so its count can be short.", "In our tests against measurement (in arXiv:1505.05245 and arXiv:2007.11150), r²SCAN put the d states of Zn and Cd 1.6 to 3.2 eV too high.", "Energies are from the valence-band top, and states are counted down to −12 eV, or −17 for Cd 4d. A shell may have gaps between its marks, so its centre is a mean and needn't be a level. Weight in a distant band can pull a mark far out, and the centre too.", "In reality the 5f states of U are much changed by spin–orbit coupling and by correlation, which are left out, so their figures are only a rough guide.", "The shares of the highest filled and the lowest empty state are means over any states that are degenerate with them. Those within 0.3 eV can differ, since a flatter band nearby can outweigh that state.", "The rest of the states lies in shells that aren't named, such as most elements' outer s, or in no orbital, as between the atoms. Most metals' empty p shells aren't projected on, so their neighbours' counts and shares take in part of that weight.", "The d shell of U is wide enough to take in part of the neighbours' states, so its weight in the filled states can be too high.", "The remaining notes are on the crystal's structure and ground state.", "A real form can lie above another if it is made at high pressure or temperature. DFT can also misrank two forms, as r²SCAN puts rutile above anatase, and hcp Co above bcc.", "Where empty 5f levels set the gap, that in r²SCAN can be far narrower than a hybrid functional's, and we haven't tested it against measurement.", "With spin–orbit coupling a gap in r²SCAN is usually too narrow, so it needn't be nearer the real one than the gap without."], "caution": "The crystal's structure or ground state is in some doubt; see the notes after the results.", "structure": {"cell": {"a": 3.851, "c": 17.637}, "sites": [["Cd", "3a", 0, 0, 0], ["U", "3b", 0, 0, 0.5], ["O", "6c", 0, 0, 0.1378], ["O", "6c", 0, 0, 0.3872]], "relaxed_in": "r²SCAN", "starting_structure": "a measured one from the Crystallography Open Database"}, "values": {"filled_shells": {"Cd 4d": {"electrons_per_atom": 10.0, "centre_eV": -6.32, "lower_mark_eV": -6.6, "upper_mark_eV": -5.0}, "U 6d": {"electrons_per_atom": 1.6, "centre_eV": -3.48, "lower_mark_eV": -5.2, "upper_mark_eV": -1.3}, "U 5f": {"electrons_per_atom": 2.5, "centre_eV": -1.6, "lower_mark_eV": -3.6, "upper_mark_eV": -0.4}, "O 2p": {"electrons_per_atom": 4.7, "centre_eV": -2.08, "lower_mark_eV": -4.4, "upper_mark_eV": -0.4}}, "shares_within_0.3_eV_of_the_valence_band_top_percent": {"O 2p": 88, "U 5f": 4, "Cd 4d": 3, "U 6d": 1, "the rest": 4}, "shares_within_0.3_eV_of_the_conduction_band_bottom_percent": {"U 5f": 93, "O 2p": 5, "the rest": 1}, "shares_of_the_highest_filled_state_percent": {"O 2p": 91, "Cd 4d": 3, "U 5f": 1, "the rest": 4}, "shares_of_the_lowest_empty_state_percent": {"U 5f": 100}}, "ground_state": {"method": "r²SCAN", "program": "our DFT code", "energy_above_hull_meV_per_atom": 17, "magnetic_order": "none"}, "notes_on_the_results": {"notes": ["The remaining notes are on the crystal's structure and ground state.", "The crystal lies 17 meV per atom above another structure of this formula, a measured one (COD 1539975) in space group Cmmm."]}, "run_times": {"this_property": ["Our DFT code, r²SCAN single point with density of states (6 atoms, 8×8×8 k-mesh, 17×17×17 k-mesh for the density of states): 10 s on 16 vCPUs (AMD EPYC)."]}}